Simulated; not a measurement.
{"formula": "C12H15NO5", "space_group": "P2_1", "property": "band gap under pressure", "method": {"name": "r²SCAN+rVV10, from cells of slightly less and more volume with the shape and atoms relaxed, at 0 K", "program": "dft", "known_error": "In our tests of r²SCAN on nine mostly stiff crystals without moments, the gap's dE/d ln V was on average 1.0 eV from the measured one and its dE/dP 7 meV per GPa, though a soft crystal's error per GPa can be many times that."}, "notes": ["Its molecules, chains or layers are only weakly bound to one another, so the modulus, and any slope per GPa, is rough.", "The remaining notes are on the crystal's structure and ground state.", "In a crystal of molecules, the gap in r²SCAN+rVV10 was typically 35 to 45% narrower than by G₀W₀ in our tests."], "values": {"gap_slope_with_pressure_meV_per_GPa": -125, "gap_slope_with_log_volume_eV": 1.74, "least_direct_gap_slope_with_log_volume_eV": 1.72, "hydrostatic_bulk_modulus_GPa": 13.9}, "structure": {"cell": {"a": 7.05, "b": 6.796, "c": 11.498, "beta": 98.88}, "sites": [["C", "2a", 0.0809, 0.0004, 0.1474], ["C", "2a", 0.1057, 0, 0.9551], ["C", "2a", 0.1088, 0.0043, 0.2784], ["C", "2a", 0.0887, 0.491, 0.033], ["C", "2a", 0.2115, 0.0066, 0.0678], ["C", "2a", 0.1857, 0.1717, 0.5941], ["C", "2a", 0.2187, 0.4257, 0.7294], ["C", "2a", 0.2532, 0.9611, 0.5994], ["C", "2a", 0.2476, 0.493, 0.1247], ["C", "2a", 0.2703, 0.4714, 0.8597], ["C", "2a", 0.3277, 0.3188, 0.5528], ["C", "2a", 0.3842, 0.4504, 0.6608], ["H", "2a", 0.0464, 0.1823, 0.5374], ["H", "2a", 0.1595, 0.009, 0.8723], ["H", "2a", 0.1651, 0.8617, 0.3136], ["H", "2a", 0.1552, 0.8701, 0.6413], ["H", "2a", 0.2106, 0.1194, 0.3128], ["H", "2a", 0.2044, 0.4923, 0.2134], ["H", "2a", 0.2509, 0.9052, 0.5101], ["H", "2a", 0.3647, 0.0198, 0.0898], ["H", "2a", 0.3435, 0.4505, 0.4069], ["H", "2a", 0.3487, 0.611, 0.8702], ["H", "2a", 0.3612, 0.3551, 0.9035], ["H", "2a", 0.4106, 0.6029, 0.639], ["H", "2a", 0.4569, 0.9717, 0.7429], ["H", "2a", 0.4537, 0.2403, 0.5316], ["H", "2a", 0.4882, 0.8905, 0.2845], ["O", "2a", 0.0645, 0.5489, 0.6784], ["O", "2a", 0.1668, 0.2266, 0.7136], ["O", "2a", 0.2394, 0.4226, 0.4517], ["O", "2a", 0.4201, 0.4962, 0.1139], ["O", "2a", 0.4458, 0.9413, 0.6582], ["N", "2a", 0.0982, 0.4886, 0.9136]], "relaxed_in": "r²SCAN+rVV10", "starting_structure": "a measured one from the Crystallography Open Database"}, "ground_state": {"method": "r²SCAN+rVV10", "program": "dft", "energy_above_hull_meV_per_atom": 228, "band_gap_eV": 2.78, "magnetic_order": "none"}, "notes_on_the_results": {"notes": ["With 2% less and more volume (steps of 0.02 in ln V), and the shape and atoms relaxed, the pressure changes by +0.30 and −0.25 GPa, which is a bulk modulus of 13.9 GPa. Each 1% of volume changes a by 0.30%, b by 0.53% and c by 0.16%, and the angles too.", "The r²SCAN+rVV10 gap changes by −36 meV when squeezed and by +34 meV when stretched, so dE/d ln V is 1.74 eV and dE/dP is −124.8 meV per GPa.", "The least direct gap changes by −36 meV when squeezed and by +33 meV when stretched, so its dE/d ln V is 1.72 eV and its dE/dP is −123.6 meV per GPa.", "The remaining notes are on the crystal's structure and ground state.", "Its volume ends 6% smaller than in the measured structure from which it began. The calculation leaves out thermal and zero-point expansion."]}, "run_times": {"this_property": ["r²SCAN+rVV10 relaxation in a fixed cell, 9 runs (66 atoms, 90 k-points): from 37 s (1 step) to 4.3 min (10 steps) on 16 vCPUs (Intel Xeon), summing to 24 min.", "r²SCAN+rVV10 single point with band energies, 3 runs (66 atoms, 18 k-points): from 32 s to 2.6 min (both of those: bands at 39 k-points) on 16 vCPUs (Intel Xeon), summing to 3.8 min.", "Together these used 7.5 vCPU-hours."]}}